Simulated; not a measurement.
{"formula": "AlP", "space_group": "P6_3mc", "property": "electric field gradients and quadrupole couplings", "method": {"name": "r²SCAN", "program": "dft", "known_error": "In our tests on 74 crystals, 83 quadrupole couplings of various elements lay typically 10% from the measured ones, and within 25% four times in five, though small ones can be far off."}, "notes": ["The gradients are for atoms at rest. Vzz is the tensor's principal value of largest size. A coupling is the size of eQVzz/h, for the isotope's tabulated quadrupole moment Q (Stone, IAEA, INDC(NDS)-0833, 2021).", "The remaining notes are on the crystal's structure and ground state.", "The gap in r²SCAN is typically 20 to 30% too narrow, by our tests."], "structure": {"cell": {"a": 3.868, "c": 6.35}, "sites": [["Al", "2b", "1/3", "2/3", 0], ["P", "2b", "1/3", "2/3", 0.3748]], "relaxed_in": "r²SCAN", "starting_structure": "a calculated one from the Alexandria database"}, "values": {"sites": {"Al": {"Vzz_1e21_V_per_m2": 0.1, "asymmetry": 0.0, "Vzz_axis": "along c (towards a neighbouring P)", "isotope": "27Al", "quadrupole_coupling_size_MHz": 0.353, "highest_NQR_line_MHz": 0.106}, "P": {"Vzz_1e21_V_per_m2": 0.31, "asymmetry": 0.0}}}, "ground_state": {"method": "r²SCAN", "program": "dft", "energy_above_hull_meV_per_atom": 5, "magnetic_order": "none"}, "notes_on_the_results": {"notes": ["By Löwdin's projections, Al's p orbital along the axis of Vzz holds 0.57 electrons, and the two across it 0.57 each on average. These counts move charge from anions to cations, so they compare only between sites with like neighbours, and to about 0.03 electron. In our tests an imbalance of under 0.2 electron followed the gradient poorly.", "The remaining notes are on the crystal's structure and ground state.", "The crystal lies 5 meV per atom above another structure of this formula, a measured one (COD 9008831) in space group F-43m."]}, "run_times": {"this_property": ["r²SCAN single point with electric field gradients (4 atoms, 600 k-points): 4 s on 4 vCPUs (AMD EPYC).", "r²SCAN single point (4 atoms, 600 k-points): 5 s on 4 vCPUs (Intel Xeon).", "Together these used 36 vCPU-seconds."]}}